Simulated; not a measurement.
{"what": "Modifying a surface, as before an etch: added H, on bare Pd(100)", "coverage": "12 H atoms in the cell, which is 9.9 per nm², or 3/4 for each (1×1) cell of the unreconstructed face", "series": "The coverage changes, through 1, 4, 8, 12, 16, 24 and 32 in the cell.", "method": "Plane-wave PAW DFT in our DFT code, with a smooth cutoff centred on 570 eV, a Γ-centred 3×3 mesh, a dipole correction, and Gaussian smearing of 0.2 eV, extrapolated to zero. Slabs and gases were relaxed in r²SCAN+rVV10. RPBE and rev-vdW-DF2 are single points on the r²SCAN+rVV10 structures and lattice, and of those only rev-vdW-DF2 has dispersion. The cell keeps the untreated lattice, so a modified layer can be strained. Energies have no zero-point, thermal or spin–orbit terms, and none is a barrier. Each slab's energy had a search for lower electronic states, spin-polarised ones included. Each gas is the lowest of a few shapes, in each functional's own lowest spin, which needn't be the measured ground state.", "starting_surface": "Pd₈₀, over 121.1 Å². The slab was cut from the bulk crystal, with 5 atomic layers. The lowest 2 are held at the bulk's places.", "search": "Basin hopping with short anneals, on the learned potentials PET-MAD-XS and PET-MAD-S (1.6), which have no spin, tried 19,403 structures, with the added atoms on the surface, in its bonds and beneath it. The lowest structures at a lower coverage (repeated at other sites) and with other added elements were also tried here, first on a learned potential. The structure shown was missed by this coverage's own search, and made from the lowest with another element in the added one's place. The surface's own atoms could move, but none was added or lost. A structure didn't count if a molecule had come off (but for a hydride that hydrogen bonds hold), if two like added atoms had bonded, if one lay among the held atoms, or if it stood over 6 Å above the starting top. DFT calculated 18 of them and relaxed 6, with PET-MAD-S choosing the optimiser's steps. The lowest in this cell needn't be the real surface's form, nor one that it can reach.", "known_errors": "This kind's check against measurements passed for structures, and missed for energies and levels. In r²SCAN+rVV10, 25 bond lengths of adatoms on metals, Si and Ge were off by a mean 1.3% (0.03 Å), and the commonest site was right in all 30 layers, though for I on Ni(100) the lowest structure was a rebuilt one, and not the measured overlayer. It overbound H, O, Cl and I on metals by a mean 12% of the bond to the free atom (0.41 eV in 14 cases, against a mark of 8%), and by 28% in the four with a halogen. On those 14, rev-vdW-DF2 erred by 12% and RPBE by 5%. They take the lowest calculated coverage, which can be below the measured one. In r²SCAN+rVV10, eight changes of a work function, ionisation energy or electron affinity were off by a mean 38% (0.51 eV, against a mark of 25%), and 11 of 12 measured signs were right. The largest error was 87% (2.6 eV), for O on diamond, where the search found a rebuilt layer that the real surface needn't have. Against nine measured enthalpies of reactions among main-group gases, the bare electronic energies were off by a mean 2% (0.16 eV) in r²SCAN+rVV10, 8% in RPBE, 5% in rev-vdW-DF2 and 2% in HSE06. Against four of tungsten's fluorides, which also lack spin–orbit coupling, r²SCAN+rVV10 overbound by a mean 7% (0.9 eV). Removal energies haven't been checked against measurements, and aren't etch rates. They can jump by several eV between coverages, with how well the hole heals. Of about 1,600 whose remaining atoms another calculation also reached, a fifth were over 10% lower with the rest in its lowest known form. RPBE's removal energies can be far below the others'. In one test each on Si, TiN and HfO₂, relaxing the slabs in RPBE at its own volume raised them by 1, 5 and 19% (up to 0.65 eV), which closed under a fifth of that difference. A second search, twice as hard and from another seed, ended over 0.05 eV a cell above or below the first in 3 of 78 plain overlayers, and in 33 of 76 rebuilt layers. Those 33 differed by a median 3% of the mean reaction energy (0.04 eV), and four by over 10%. On the same structures and one k-point, VASP differed from our DFT code by a mean 0.7% in both 173 reaction energies (0.01 eV) and 100 removal energies (0.03 eV).", "doubts": ["Some of these results are doubtful; see the notes after them."], "lowest_structure_in_r²SCAN+rVV10": "The added atoms lie on the surface, and break none of its back bonds.", "reaction_energies_eV (negative is downhill)": [{"reaction": "1/2 H₂(g) → H(surface)", "mean_from_the_starting_surface": {"r²SCAN+rVV10": -0.57, "RPBE": -0.32, "rev-vdW-DF2": -0.47}, "methods_on_its_sign": "they agree", "mean_from_8_to_12_in_the_cell": {"r²SCAN+rVV10": -0.52, "RPBE": -0.28, "rev-vdW-DF2": -0.43}}, {"reaction": "H(g) → H(surface)", "mean_from_the_starting_surface": {"r²SCAN+rVV10": -2.91, "RPBE": -2.61, "rev-vdW-DF2": -2.9}, "methods_on_its_sign": "they agree"}], "taking_off_an_atom": {"about": "The energy to take one atom of the surface into the gas, alone or with ligands from within 5 Å. PET-MAD-S ranked up to 12 unlike atoms that have enough within that reach, mostly with only their own and the nearest others, and DFT relaxed what the easiest of those left behind. That had no further search, so each value is an upper bound on its reaction's energy in this cell. A lone atom was taken from a modified site. Bonds and moves are net changes, since a like atom can drop into the hole. Only these products were tried.", "from_this_surface": [{"leaves_as": "Pd(g)", "its_unpaired_electrons_in_r²SCAN+rVV10": 0, "energy_eV": {"r²SCAN+rVV10": 5.11, "RPBE": 3.57, "rev-vdW-DF2": 4.64}, "methods_on_the_sign": "they agree", "bonds_cut": {"Pd–Pd": 8, "Pd–H": 4}, "net_bonds_gained_by_the_rest": {"Pd–H": 2}, "atoms_tried": 3, "largest_move_of_the_rest_Å": 0.38, "doubts": ["Some of these results are doubtful; see the notes after them."], "notes_on_the_results": {"doubts": ["It's magnetic in r²SCAN+rVV10 (23.2 μB over all atoms) but hardly or not at all in RPBE, so that may be r²SCAN's known excess of magnetism.", "In r²SCAN+rVV10 the program warned of: unconfirmed state.", "In RPBE the program warned of: unconfirmed state.", "In rev-vdW-DF2 the program warned of: unconfirmed state."]}}], "from_the_starting_surface": [{"leaves_as": "Pd(g)", "its_unpaired_electrons_in_r²SCAN+rVV10": 0, "energy_eV": {"r²SCAN+rVV10": 5.07, "RPBE": 3.61, "rev-vdW-DF2": 4.66}, "methods_on_the_sign": "they agree", "bonds_cut": {"Pd–Pd": 8}, "atoms_tried": 1, "largest_move_of_the_rest_Å": 0.07, "doubts": ["Some of these results are doubtful; see the notes after them."], "notes_on_the_results": {"doubts": ["It's magnetic in r²SCAN+rVV10 (28.3 μB over all atoms) but hardly or not at all in RPBE, so that may be r²SCAN's known excess of magnetism.", "In r²SCAN+rVV10 the program warned of: unconfirmed state.", "In RPBE the program warned of: unconfirmed state.", "In rev-vdW-DF2 the program warned of: unconfirmed state."]}}]}, "the_modified_layer": {"about": "All in r²SCAN+rVV10, as means over each group. For the surface's own atoms, two numbers are the values before and after the modification. Bonds are judged by distance. A back bond joins two of the starting surface's atoms, other than H and terminal groups, and counts as broken once it's 25% longer or another atom has gone into it. ICOHP (more negative for a stronger covalent bond, and not a bond energy) and the bond order ICOBI come from our DFT code's own, still provisional projection, and compare only between bonds of the same elements. Bader's charges are left out where their basins are in doubt. Löwdin's depend on the projection, and show only trends.", "added_atoms": [{"atoms": "8 H, bonded to 5 Pd", "height_over_those_Å": 0.67, "Bader_charge_e": -0.12, "Löwdin_charge_e": -0.18, "H–Pd": {"length_Å": 2.026, "range_Å": [1.89, 2.28], "ICOHP_eV": -1.05, "ICOBI": 0.15}}, {"atoms": "4 H, bonded to 4 Pd", "height_over_those_Å": 0.31, "Bader_charge_e": -0.1, "Löwdin_charge_e": -0.17, "H–Pd": {"length_Å": 1.963, "range_Å": [1.94, 1.99], "ICOHP_eV": -1.2, "ICOBI": 0.17}}], "lowest_and_highest_added_atom_over_the_starting_top_Å": [0.35, 0.41], "mean_distance_to_the_nearest_like_added_atom_Å": {"H": 2.77}, "the_surface's_atoms": [{"atoms": "8 Pd, bonded to 1 H of the added atoms", "rise_Å": 0.0, "Bader_charge_e": [0.03, 0.04], "change_of_Löwdin_charge_e": 0.0, "size_of_the_Hirshfeld_moment_μB": [0.39, 0.27], "back_bonds_an_atom": {"before": 12.0, "kept": 12.0}, "kept_back_bonds": {"to": "Pd", "length_Å": [2.746, 2.769], "ICOHP_eV": [-0.85, -0.81], "ICOBI": [0.146, 0.136]}}, {"atoms": "4 Pd, bonded to 2 H of the added atoms", "rise_Å": 0.07, "Bader_charge_e": [-0.03, 0.01], "change_of_Löwdin_charge_e": 0.08, "size_of_the_Hirshfeld_moment_μB": [0.28, 0.12], "back_bonds_an_atom": {"before": 8.0, "kept": 8.0}, "kept_back_bonds": {"to": "Pd", "length_Å": [2.745, 2.77], "ICOHP_eV": [-0.94, -0.77], "ICOBI": [0.176, 0.147]}}, {"atoms": "8 Pd, bonded to 3 H of the added atoms", "rise_Å": 0.08, "Bader_charge_e": [-0.03, 0.04], "change_of_Löwdin_charge_e": 0.13, "size_of_the_Hirshfeld_moment_μB": [0.28, 0.09], "back_bonds_an_atom": {"before": 8.0, "kept": 8.0}, "kept_back_bonds": {"to": "Pd", "length_Å": [2.745, 2.774], "ICOHP_eV": [-0.94, -0.7], "ICOBI": [0.176, 0.14]}}, {"atoms": "4 Pd, bonded to 4 H of the added atoms", "rise_Å": 0.11, "Bader_charge_e": [-0.03, 0.08], "change_of_Löwdin_charge_e": 0.18, "size_of_the_Hirshfeld_moment_μB": [0.28, 0.07], "back_bonds_an_atom": {"before": 8.0, "kept": 8.0}, "kept_back_bonds": {"to": "Pd", "length_Å": [2.745, 2.783], "ICOHP_eV": [-0.94, -0.62], "ICOBI": [0.176, 0.131]}}], "broken_back_bonds_in_the_cell": 0, "the_cell's_net_and_summed_absolute_moments_μB": {"before": [28.15, 28.3], "after": [23.64, 23.6]}}, "levels_eV": {"work_function_before_and_after": {"r²SCAN+rVV10": [5.14, 5.33], "RPBE": [4.9, 5.05], "rev-vdW-DF2": [5.39, 5.51]}, "its_change": {"r²SCAN+rVV10": 0.19, "RPBE": 0.14, "rev-vdW-DF2": 0.12}}, "other_structures": {"others_that_r²SCAN+rVV10_relaxed_to_within_0.01_to_0.2_eV_a_cell": 4, "some_with_other_sites_or_bonds (which needn't be the next lowest)": [{"r²SCAN+rVV10_energy_above_this_one_eV_a_cell": 0.12, "added_atoms": "9 H bonded to 4 Pd; 2 H bonded to 5 Pd; 1 H bonded to 2 Pd. Broken bonds of the surface's own: 0."}, {"r²SCAN+rVV10_energy_above_this_one_eV_a_cell": 0.14, "added_atoms": "10 H bonded to 3 Pd; 1 H bonded to 2 Pd; 1 H bonded to 5 Pd. Broken bonds of the surface's own: 8. New ones: 6."}]}, "structure": {"about": "Relaxed in r²SCAN+rVV10, in Cartesian Å, and without its 32 deepest atoms.", "cell": [[11.004, 0.0, 0.0], [0.0, 11.004, 0.0], [0.0, 0.0, 27.0]], "added": ["H 5.50 0.01 10.17", "H 5.51 5.50 10.17", "H 2.77 2.76 10.15", "H 8.23 8.25 10.15", "H 8.33 5.48 10.11", "H 2.67 5.52 10.11", "H 2.68 10.98 10.11", "H 8.32 0.02 10.11", "H 0.04 8.26 10.11", "H 10.96 2.74 10.11", "H 5.47 8.25 10.10", "H 5.53 2.75 10.10"], "others": ["Pd 4.12 4.12 9.87", "Pd 6.89 6.88 9.87", "Pd 6.89 9.63 9.87", "Pd 4.12 1.38 9.87", "Pd 6.86 1.37 9.84", "Pd 4.14 6.87 9.84", "Pd 4.14 9.64 9.84", "Pd 6.86 4.14 9.84", "Pd 1.37 4.12 9.84", "Pd 9.63 9.62 9.84", "Pd 9.63 6.88 9.84", "Pd 1.37 1.38 9.84", "Pd 9.62 1.38 9.83", "Pd 9.62 4.12 9.83", "Pd 1.38 6.88 9.83", "Pd 1.38 9.63 9.83", "Pd 0.00 5.50 7.84", "Pd 8.24 2.75 7.84", "Pd 0.00 11.00 7.84", "Pd 2.76 8.25 7.84", "Pd 10.99 2.75 7.84", "Pd 0.01 8.25 7.84", "Pd 2.74 5.51 7.83", "Pd 8.26 5.49 7.83", "Pd 8.26 0.01 7.83", "Pd 2.74 10.99 7.83", "Pd 5.50 8.25 7.83", "Pd 5.51 2.75 7.83", "Pd 8.25 8.25 7.82", "Pd 2.76 2.75 7.82", "Pd 5.50 5.50 7.81", "Pd 5.50 0.00 7.81", "Pd 1.37 4.13 5.88", "Pd 9.63 6.88 5.88", "Pd 9.63 9.63 5.88", "Pd 1.37 1.38 5.88", "Pd 1.37 6.88 5.88", "Pd 9.63 4.13 5.88", "Pd 9.63 1.37 5.88", "Pd 1.37 9.63 5.88", "Pd 4.12 4.13 5.88", "Pd 6.88 6.88 5.88", "Pd 6.88 9.63 5.88", "Pd 4.12 1.38 5.88", "Pd 6.88 4.13 5.88", "Pd 4.12 6.88 5.88", "Pd 6.88 1.38 5.88", "Pd 4.12 9.63 5.88"]}, "notes_on_the_results": {"doubts": ["It's magnetic in r²SCAN+rVV10 (23.6 μB over all atoms) but hardly or not at all in RPBE, so that may be r²SCAN's known excess of magnetism.", "In r²SCAN+rVV10 the program warned of: unconfirmed state.", "In RPBE the program warned of: unconfirmed state.", "In rev-vdW-DF2 the program warned of: unconfirmed state.", "Of the starting surface: It's magnetic in r²SCAN+rVV10 (28.3 μB over all atoms) but hardly or not at all in RPBE, so that may be r²SCAN's known excess of magnetism.", "Of the starting surface: In r²SCAN+rVV10 the program warned of: unconfirmed state.", "Of the starting surface: In RPBE the program warned of: unconfirmed state.", "Of the starting surface: In rev-vdW-DF2 the program warned of: unconfirmed state."]}, "run_times": ["r²SCAN+rVV10 relaxation of the starting surface in our DFT code, with other functionals' single points (80 atoms): 10,379 s on 16 vCPUs (Intel Xeon).", "r²SCAN+rVV10 relaxations of a gas in our DFT code, with other functionals' single points, 3 runs (1 to 2 atoms): 29 to 261 s each on 8 vCPUs (AMD EPYC).", "relaxations with the treatment undone, on the learned potential PET-MAD-S (1.6): 14 s on 32 vCPUs (AMD EPYC 9755).", "r²SCAN+rVV10 relaxations of the surfaces that products leave behind, in our DFT code, with other functionals' single points, 2 runs (79 to 91 atoms): 2,116 to 3,118 s each on 32 vCPUs (AMD EPYC, AMD EPYC 9755).", "basin hopping on the learned potentials PET-MAD-XS and PET-MAD-S (1.6), 2 runs (92 atoms): 2,210 to 2,491 s each on 16 vCPUs (AMD EPYC).", "r²SCAN+rVV10 relaxations of a coverage's candidates in our DFT code, with other functionals' single points, 2 runs (92 atoms): 3,507 to 9,601 s each on 32 vCPUs (AMD EPYC 9755, Intel Xeon 6975P-C).", "relaxations with a learned potential, and not DFT (92 atoms): 1 s on one shared H100."]}